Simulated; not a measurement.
{"formula": "C10H10Br2N2O3", "space_group": "P-1", "property": "refractive index and optical absorption", "method": {"name": "r²SCAN+rVV10 by independent particles, moved to HSE06's gap, without excitons, local fields, phonons or spin–orbit coupling", "program": "dft", "known_error": "In our tests on three crystals of molecules or rare-gas atoms the refractive index was 6 to 9% too high, partly because their relaxed cells are denser than the measured ones."}, "notes": ["Local fields, which are strong in a molecule or a molecular ion, would lower the index most along its bonds, and can halve the birefringence, though they hardly changed a carbonate's.", "The onsets rest on HSE06's gap, which is too narrow in such crystals, and leave out excitons, which lower a real edge and so take back much of that error, or reverse it. In our two tests, that gap lay 0.3 and 0.4 eV above the measured edge of absorption.", "Coordinates of k are in the reciprocal axes of the conventional cell.", "The remaining notes are on the crystal's structure and ground state.", "In a crystal of molecules, the gap in r²SCAN+rVV10 was typically 35 to 45% narrower than by G₀W₀ in our tests."], "caution": "The crystal's structure or ground state is in some doubt; see the notes after the results.", "values": {"refractive_index_at_long_wavelengths": 1.75, "electronic_permittivity": 3.05, "refractive_index_at_589_nm": 1.79, "refractive_index_at_589_nm_by_polarisation": {"at 60° from b": 1.58, "at 22° from c": 1.84, "at 26° from a": 1.93}, "birefringence_at_long_wavelengths": 0.307, "birefringence_at_589_nm": 0.352, "abbe_number": 25, "onset_of_direct_absorption_at_1_per_μm_eV": 4.29, "onset_above_band_gap_eV": 0.16, "onset_of_direct_absorption_at_10_per_μm_eV": 4.29, "direct_absorption_at_589_nm_per_μm": 0, "efficiency_of_an_ideal_solar_cell_0.5_μm_thick_by_direct_absorption_percent": 0.0}, "structure": {"cell": {"a": 8.131, "b": 9.21, "c": 9.778, "alpha": 62.08, "beta": 82.56, "gamma": 64.19}, "sites": [["C", "2i", 0.0542, 0.1886, 0.2675], ["C", "2i", 0.1657, 0.7784, 0.8907], ["C", "2i", 0.1788, 0.6119, 0.4232], ["C", "2i", 0.2019, 0.8045, 0.0225], ["C", "2i", 0.2846, 0.4848, 0.2393], ["C", "2i", 0.3185, 0.6801, 0.3734], ["C", "2i", 0.3528, 0.6302, 0.1421], ["C", "2i", 0.3809, 0.758, 0.4336], ["C", "2i", 0.4657, 0.2561, 0.7732], ["C", "2i", 0.4831, 0.2011, 0.6599], ["H", "2i", -0.0228, 0.3302, 0.2423], ["H", "2i", -0.0153, 0.8946, 0.6233], ["H", "2i", 0.0647, 0.4756, 0.3867], ["H", "2i", 0.0772, 0.8457, 0.0784], ["H", "2i", 0.2016, 0.146, 0.2738], ["H", "2i", 0.2162, 0.4691, 0.1614], ["H", "2i", 0.2476, 0.9133, -0.0271], ["H", "2i", 0.3345, 0.7781, 0.5345], ["H", "2i", 0.4019, 0.3544, 0.3035], ["H", "2i", 0.47, 0.576, 0.0845], ["O", "2i", -0.0132, 0.8379, 0.8565], ["O", "2i", 0.0867, 0.6286, 0.5309], ["O", "2i", 0.2849, 0.7112, 0.822], ["N", "2i", 0.1542, 0.5355, 0.3436], ["N", "2i", 0.4141, 0.6704, 0.2485], ["Br", "2i", 0.3059, 0.242, 0.9278], ["Br", "2i", 0.3502, 0.0878, 0.6423]], "relaxed_in": "r²SCAN+rVV10", "starting_structure": "a measured one from the Crystallography Open Database"}, "ground_state": {"method": "r²SCAN+rVV10", "program": "dft", "energy_above_hull_meV_per_atom": 294, "magnetic_order": "none"}, "notes_on_the_results": {"notes": ["Every transition is moved up by 0.79 eV, which makes the least direct gap 4.29 eV, as in HSE06. The band gap in HSE06 is 4.13 eV, and without phonons nothing is absorbed between the two.", "The transition across r²SCAN+rVV10's least direct gap, at a point near k = (−0.31, 0.04, 0.15), is weak: its Kane energy 2|p|²/m is 0.67 eV, as a mean over polarisations. The first transition at that point whose mean Kane energy is 1 eV or more lies 1.90 eV higher. But absorption is strong just above that gap, so the transition across the least direct gap doesn't describe the edge.", "Some polarisation reaches 1 per μm at 4.29 eV, and each has done so by 4.86 eV. But they don't all reach it at once until 5.13 eV.", "Up to 11 eV, the mean ε₂, smoothed by 0.1 eV, has 5 peaks, of which the lowest in energy and the most prominent are 2.5 at 4.4 eV, 2.0 at 5.3 eV, 1.9 at 6.3 eV and 2.0 at 7.1 eV.", "The remaining notes are on the crystal's structure and ground state.", "The crystal's relaxation moved far from the starting structure.", "Its volume ends 8% smaller than in the measured structure from which it began. The calculation leaves out thermal and zero-point expansion."]}, "run_times": {"this_property": ["HSE06 single point with band energies (54 atoms, 12 k-points, bands at 8 k-points): 34 s on 16 vCPUs (Intel Xeon).", "r²SCAN+rVV10 single point with independent-particle optics (54 atoms, 36 k-points, 228 bands, k·p interpolation between the k-points): 63 s on 16 vCPUs (Intel Xeon).", "r²SCAN+rVV10 single point with independent-particle optics (54 atoms, 36 k-points, 1 k-point for the optics, 78 empty bands): 30 s on 16 vCPUs (Intel Xeon).", "Together these used 34 vCPU-minutes."]}}